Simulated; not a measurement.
{"material": "amorphous SrTiO₃", "defect": "interstitial H", "method": "These results are calculated by density functional theory, in the hybrid HSE06 unless a key names another functional. The film is modelled by 6 periodic cells, with no surface, which were chosen from 8 for a low energy and a wide gap. First the learned potential PET-MAD-S 1.6 quenched them from the melt at about 60 K/ps, with springs to keep hot anions from pairing. r²SCAN then aged each by keeping whichever of over 100 local disturbances lowered it, and r²SCAN+rVV10 relaxed it to zero stress. Plain r²SCAN then relaxed its atoms once more. Each site is a random hollow of a cell. The film only relaxes about the defect, and isn't melted or annealed with it, so an impurity that was there during growth may be bonded otherwise. The search can move the defect by a bond or more, and to another place at each charge. Our plane-wave PAW DFT code relaxed each charge at fixed volume and spin, first in r²SCAN (500 eV) from distorted starts and from the neighbouring charges' structures, and then in HSE06 (450 eV) from the best of those, at Γ. Spin–orbit coupling and zero-point motion are left out. Charged cells have Kumagai and Oba's correction, and vertical levels that of Gake et al., both in our own code, with the film's dielectric constants from perturbation theory in r²SCAN, at Γ in one to three of its cells. A carrier that is trapped away from the defect gets a point charge of its own, even in a neutral cell. Where such a neutral has one pair and no spin, the defect's point charge is shifted by the dipole of the ions' moves. With a distant carrier the correction is rough, and can be off by more than the error stated below.", "known_error": "In our tests, mostly on vacancies, H and main-group guests in oxides and nitrides, a site's thermodynamic level in HSE06 moved by 0.05 eV in VASP at the same structures (root mean square), by 0.2 in a cell four times as large, and by 0.2 with 60% more starts, which moved a mean of six sites by 0.1. Most hardly moved, and a few by 1 eV or more. Those starts moved HSE06's vertical levels by 0.4 eV, and formation energies in both HSE06 and r²SCAN by 0.2, apart from two sites in Si₃N₄. Where we compared them, HSE06's gaps of such cells lay from about 1.5 eV under measured ones (SiO₂ and AlN) to about 1 over (Nb₂O₅), so whether a level near an edge is in a real film's gap isn't settled.", "check_against_measurements": "In HSE06, eleven vertical levels in amorphous oxides were 0.9 eV from measured absorption, photoemission and detrapping energies (root mean square), which misses our bar of 0.6, though an absorption also has the attraction that these leave out. The error in a change was 1.2 eV, against 2.1 for predicting none. HSE06's thermodynamic levels in two silicate glasses failed against redox potentials in melts: under 80% of pairs were in order, and changes were worse than predicting none. A melt compensates each charge and these cells don't, and the errors follow the defect's charge, by about 1 eV for each unit.", "definitions": "A level is the Fermi level at which two relaxed charges are equal in energy, whatever barrier lies between them. A vertical level keeps the atoms of its first charge, and has no attraction between electron and hole. Each method's edges are its own highest filled and lowest empty levels of the same cell with nothing added. They can be tail states, and they and the film's own traps can lie on the miscoordinated atoms that a fast quench leaves. U is the level at which a charge gains an electron less that at which it loses one. It is given only at sites where every carrier is on or beside the defect, so its mean needn't be the difference of the mean levels. A carrier counts as spread if under about half of it lies in a sphere of 15 atoms' volume. So small a cell can't hold a shallow, hydrogen-like state. A state with no unpaired electron is spin-restricted. Each method has its own state of each charge, which is the lowest that it found before any correction, except that one with a spread carrier has to be 0.7 eV lower to count, and one with a carrier trapped elsewhere 0.5 eV. Charges that weren't tried can be lower, as the film itself can trap further carriers. A bond is any contact within 0.45 Å of the covalent radii's sum that no third atom bridges at over 80°. But two cations, or two anions, that have two N or O neighbours in common count as bonded only if they share a filled orbital near the gap. Formation energies have the Fermi level at the method's own valence edge, and exchange atoms with H₂ molecules. They leave out what the glass itself gained, where undoing the defect shows a gain. An atom's spin or share is that in its Voronoi cell. Where a state lists contacts between the film's cations, two that have an N or O neighbour in common appear only if they share a filled orbital near the gap. A real bond can be missing from that list.", "charges_tried": ["+1", "0", "−1"], "site": "6 of 6", "place_angstrom": [0.72, 2.17, 10.43], "the_host_cells_atoms_by_number_of_bonds_in_r2scan": {"O": {"3": 15, "4": 42, "5": 6}, "Sr": {"6": 11, "7": 8, "8": 1, "9": 1}, "Ti": {"4": 4, "5": 14, "6": 3}}, "structure_before_relaxing_made_from_the_r2scan_host": {"lattice_angstrom": [[11.464, -0.147, -0.447], [-0.154, 11.948, -0.421], [-0.447, -0.413, 11.428]], "positions_angstrom": {"O1": [4.31, 3.38, 9.36], "O2": [9.69, 2.87, 1.45], "O3": [8.08, 9.52, 4.26], "O4": [0.43, 6.87, 7.25], "O5": [6.58, 5.36, 3.87], "O6": [7.07, 0.87, 1.46], "O7": [7.52, 3.92, 6.36], "O8": [5.19, -0.93, 2.92], "O9": [7.19, 2.65, 3.82], "O10": [8.88, 6.12, 5.21], "O11": [7.05, 2.69, 9.05], "O12": [3.0, 1.27, 5.42], "O13": [4.78, 1.73, 2.46], "O14": [0.93, 8.01, 1.34], "O15": [8.18, -0.38, 10.66], "O16": [4.66, 0.26, 7.65], "O17": [10.14, 4.43, 7.77], "O18": [1.79, -0.39, 3.72], "O19": [7.83, 6.13, 10.12], "O20": [3.42, 10.36, 5.35], "O21": [0.75, 3.83, 2.87], "O22": [0.67, 9.39, 8.2], "O23": [5.13, 7.46, 9.71], "O24": [3.5, 4.39, 2.93], "O25": [7.54, 9.97, 1.96], "O26": [10.21, 2.98, 10.03], "O27": [7.76, 8.87, 10.9], "O28": [2.24, 0.09, 9.33], "O29": [3.18, 11.22, 0.6], "O30": [6.79, 10.86, 7.37], "O31": [3.06, 5.73, 0.04], "O32": [0.88, 8.82, 4.51], "O33": [1.3, 3.81, 8.76], "O34": [4.83, 3.07, 6.74], "O35": [3.97, 6.83, 6.81], "O36": [10.84, 1.75, 5.72], "O37": [5.46, 8.34, 3.36], "O38": [3.59, 8.27, 0.69], "O39": [1.95, 7.58, 9.74], "O40": [10.67, 0.25, 8.13], "O41": [9.93, 7.79, 8.66], "O42": [2.42, 6.94, 3.24], "O43": [9.62, 3.89, 3.94], "O44": [1.74, 13.85, 0.25], "O45": [2.19, 4.71, 5.31], "O46": [6.28, 3.77, 1.0], "O47": [10.16, 11.2, 3.99], "O48": [0.96, -0.41, 6.83], "O49": [0.28, 11.16, 10.4], "O50": [0.02, 6.1, 3.89], "O51": [5.96, 10.94, -0.27], "O52": [9.46, 11.41, 1.33], "O53": [9.42, 10.22, 6.47], "O54": [11.48, 5.94, 9.88], "O55": [5.78, 5.48, 8.02], "O56": [9.65, 5.66, 1.39], "O57": [6.95, 8.0, 7.32], "O58": [5.99, 10.86, 4.99], "O59": [8.29, 12.49, 5.51], "O60": [6.77, 7.04, 0.91], "O61": [4.46, 1.14, -0.2], "O62": [4.41, 9.28, 7.78], "O63": [10.13, 8.52, 2.48], "Sr64": [3.89, 3.49, 0.31], "Sr65": [10.22, 7.59, -0.14], "Sr66": [6.01, 0.56, 9.74], "Sr67": [2.36, 1.96, 3.14], "Sr68": [8.29, 5.99, 7.67], "Sr69": [3.59, 9.28, 10.15], "Sr70": [4.72, 6.38, 1.99], "Sr71": [8.01, 7.13, 2.96], "Sr72": [2.77, 2.01, 7.79], "Sr73": [3.09, 5.48, 8.91], "Sr74": [3.0, 9.61, 2.59], "Sr75": [2.31, 8.43, 6.42], "Sr76": [10.79, 1.31, -0.15], "Sr77": [4.66, 5.04, 5.36], "Sr78": [9.36, 1.48, 3.55], "Sr79": [5.55, 1.36, 5.23], "Sr80": [10.24, 8.23, 5.43], "Sr81": [8.5, 9.7, 8.68], "Sr82": [-0.11, 4.65, 6.13], "Sr83": [9.02, 2.29, 7.72], "Sr84": [8.36, 4.29, -0.25], "Ti85": [6.25, 9.88, 3.34], "Ti86": [-0.22, 4.34, 9.6], "Ti87": [1.97, 5.11, 3.6], "Ti88": [6.66, 7.31, 10.78], "Ti89": [2.22, 7.31, 0.08], "Ti90": [5.35, 7.49, 7.83], "Ti91": [0.61, 7.66, 3.21], "Ti92": [0.2, 7.6, 8.84], "Ti93": [10.5, 12.01, 5.73], "Ti94": [10.42, 4.31, 2.32], "Ti95": [2.57, 0.51, -0.16], "Ti96": [5.1, 0.06, 1.31], "Ti97": [4.94, 10.64, 6.63], "Ti98": [9.34, 10.14, 2.73], "Ti99": [2.25, -0.34, 5.41], "Ti100": [7.82, 10.8, 5.8], "Ti101": [5.7, 3.65, 8.21], "Ti102": [0.48, 11.2, 8.55], "Ti103": [7.86, 11.07, 0.25], "Ti104": [7.96, 4.55, 4.74], "Ti105": [6.44, 2.46, 2.19], "H106": [0.72, 2.17, 10.43]}}, "gap_in_hse06_ev": 4.64, "gap_in_r2scan_ev": 3.29, "levels": [{"charges": "+1/0", "above_valence_edge_in_hse06_ev": 3.83, "below_conduction_edge_in_hse06_ev": 0.81, "above_valence_edge_in_r2scan_ev": 3.15, "notes_on_hse06": ["Here a carrier lies mainly on the film's atoms beyond the defect's first neighbours at charge 0, in a trap that the film has anyway or that the defect made."]}, {"charges": "0/−1", "above_valence_edge_in_hse06_ev": 3.82, "below_conduction_edge_in_hse06_ev": 0.82, "above_valence_edge_in_r2scan_ev": 2.8, "notes_on_hse06": ["Here a carrier lies mainly on the film's atoms beyond the defect's first neighbours at charge 0, in a trap that the film has anyway or that the defect made."]}, {"charges": "+1/−1", "above_valence_edge_in_hse06_ev": 3.82, "below_conduction_edge_in_hse06_ev": 0.82, "above_valence_edge_in_r2scan_ev": 2.97}], "vertical_levels": [{"from_charge": "−1", "to_charge": "0", "above_valence_edge_in_hse06_ev": 0.41, "below_conduction_edge_in_hse06_ev": 4.23}], "states_in_hse06": [{"charge": "+1", "unpaired_electrons": 0, "carriers": "on or beside the defect", "lowest_of_the_charges_tried_at_fermi_levels": "below 3.82 eV", "formation_energy_in_hse06_ev": -3.46, "formation_energy_in_r2scan_ev": -2.61, "correction_included_in_hse06_ev": 0.12, "bonds_of_the_added_H": "O at 0.97, Sr at 2.65 Å", "other_minima": [{"uncorrected_energy_over_this_in_hse06_ev": 0.31, "unpaired_electrons": 0}], "unpaired_electrons_tried_in_either_method": [0], "starts": {"HSE06": 2, "r²SCAN": 24}, "largest_force_ev_per_angstrom": 0.013, "relaxed_positions_of_atoms_that_moved_over_0.15_angstrom": {"O10": [9.04, 6.23, 5.05], "Sr80": [10.36, 8.45, 5.44], "Sr82": [0.06, 4.49, 6.24], "Ti104": [7.91, 4.35, 4.63], "H106": [-2.06, 5.72, 16.44]}}, {"charge": "0", "unpaired_electrons": 1, "carriers": "some trapped elsewhere in the film", "formation_energy_in_hse06_ev": 0.37, "formation_energy_in_r2scan_ev": 0.54, "correction_included_in_hse06_ev": 0.05, "bonds_of_the_added_H": "O at 0.97, Sr at 2.67 Å", "atoms_with_most_spin": [{"atom": "Ti93", "spin": 0.82, "from_the_added_atom_angstrom": 6.2, "bonds": "O at 1.81, O at 2.01, O at 2.05, O at 2.13, O at 2.14, O at 2.38 Å"}], "other_minima": [{"uncorrected_energy_over_this_in_hse06_ev": 0.31, "unpaired_electrons": 1}, {"uncorrected_energy_over_this_in_hse06_ev": 2.01, "unpaired_electrons": 1, "carriers": "on or beside the defect"}], "unpaired_electrons_tried_in_either_method": [1], "starts": {"HSE06": 3, "r²SCAN": 26}, "largest_force_ev_per_angstrom": 0.039, "relaxed_positions_of_atoms_that_moved_over_0.15_angstrom": {"O10": [9.04, 6.24, 5.04], "O40": [10.72, 0.27, 8.32], "O59": [8.17, 12.54, 5.43], "Sr80": [10.34, 8.49, 5.43], "Sr82": [0.04, 4.45, 6.24], "Ti104": [7.91, 4.36, 4.61], "H106": [-2.06, 5.74, 16.44]}}, {"charge": "−1", "unpaired_electrons": 0, "lowest_of_the_charges_tried_at_fermi_levels": "above 3.82 eV", "formation_energy_in_hse06_ev": 4.19, "formation_energy_in_r2scan_ev": 3.34, "correction_included_in_hse06_ev": 0.1, "bonds_of_the_added_H": "Ti at 1.91, Ti at 2.13 Å", "other_minima": [{"uncorrected_energy_over_this_in_hse06_ev": 0.13, "unpaired_electrons": 2, "carriers": "some trapped elsewhere in the film"}], "unpaired_electrons_tried_in_either_method": [0, 2], "starts": {"HSE06": 2, "r²SCAN": 25}, "largest_force_ev_per_angstrom": 0.043, "relaxed_positions_of_atoms_that_moved_over_0.15_angstrom": {"O2": [9.95, 2.97, 1.43], "O10": [8.74, 6.2, 5.22], "O21": [0.66, 3.6, 3.64], "O45": [2.28, 4.97, 5.37], "O50": [-0.06, 6.2, 4.07], "Sr78": [9.55, 1.61, 3.53], "Sr80": [10.26, 8.15, 5.29], "Ti94": [10.55, 4.44, 2.32], "H106": [0.21, 4.86, 13.35]}}]}